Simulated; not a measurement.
{"formula": "Y4Ag2AuAl", "space_group": "R-3m", "property": "plasma frequency and Fermi velocity", "method": {"name": "r²SCAN", "program": "The DFT code and BoltzTraP2 26.3.1", "known_error": "In our tests on 28 metals, its plasma frequencies missed the measured ones by 13% in the median and were mostly too high, most of all in the magnets Fe and FeSn, at 1.7 and 2.6 times the measured."}, "notes": ["BoltzTraP2 interpolated the bands from 2128 irreducible k-points. The sums over the Fermi surface are at 300 K, without spin–orbit coupling. The plasma frequency is Drude's, unscreened. All electrons are taken to have one mean free path λ, which isn't calculated. Correlations that make electrons heavier are left out."], "values": {"plasma_frequency_eV": 3.52, "rms_fermi_velocity_1e5_m_per_s": 4.08, "resistivity_times_mean_free_path_1e-16_ohm_m2": 17.3, "lowest_plasma_frequency_eV": 3.4, "highest_plasma_frequency_eV": 3.58, "resistivity_times_mean_free_path_along_best_axis_1e-16_ohm_m2": 16.7, "resistivity_times_mean_free_path_along_worst_axis_1e-16_ohm_m2": 18.6}, "structure": {"cell": {"a": 5.109, "c": 25.091}, "sites": [["Y", "6c", 0, 0, 0.1218], ["Y", "6c", 0, 0, 0.3726], ["Ag", "6c", 0, 0, 0.2429], ["Au", "3a", 0, 0, 0], ["Al", "3b", 0, 0, 0.5]], "relaxed_in": "r²SCAN", "starting_structure": "a calculated one from the Alexandria database"}, "ground_state": {"method": "r²SCAN", "program": "dft", "energy_above_hull_meV_per_atom": 9, "magnetic_order": "none"}, "notes_on_the_results": {"notes": ["The plasma frequency is 3.58 eV in the ab plane and 3.40 along c, with a root mean square of 3.52. On their own k-mesh, these sums have 0.67 states per eV and atom at the Fermi level.", "The resistivity times λ is 16.7 × 10⁻¹⁶ Ω m² in the ab plane and 18.6 along c, with a harmonic mean of 17.3."]}, "run_times": {"this_property": ["r²SCAN single point with band energies (8 atoms, 256 k-points, bands at 58 k-points): 13 s on 4 vCPUs (AMD EPYC).", "r²SCAN single point with band energies, 9 runs (8 atoms, 256 k-points): from 9 s (bands at 132 k-points) to 22 s (bands at 1,064 k-points) on 16 vCPUs (AMD EPYC), summing to 2.2 min.", "BoltzTraP2, band interpolation and Boltzmann transport, 5 runs (8 atoms, 6 bands): from 4 s (58 irreducible k-points) to 39 s (2,128 irreducible k-points) on 4 vCPUs (AMD EPYC), summing to 59 s.", "Together these used 40 vCPU-minutes."]}}